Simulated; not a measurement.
{"title": "AsH₂* + H* → AsH* + H₂(g), at two bonded surface atoms (In–AsH₂ and P–H) on InP(110)", "sort": "elimination from an adsorbed fragment", "process": "epitaxy on InP from the vapour, or its doping, pretreatment or contamination", "equation": "AsH₂* + H* → AsH* + H₂(g)", "surface": "InP(110): unreconstructed, and the face of cleavage rather than the usual one of growth. It is clean but for the reacting site. The site is two bonded surface atoms (In and P), of which the first bears AsH₂ and the second H. In the equation, * marks a group on the surface.", "series": [{"series": "elimination from an adsorbed fragment, as the crystal changes (reaction: AsH₂* + H* → AsH* + H₂(g); face: (110); cover of the other sites: none; site: two bonded surface atoms)", "what_changes": "the crystal", "here": "InP, at two bonded surface atoms (In–AsH₂ and P–H)"}, {"series": "elimination from an adsorbed fragment, as the reaction changes (crystal: InP; face: (110); cover of the other sites: none; site: two bonded surface atoms)", "what_changes": "the reaction", "here": "AsH₂* + H* → AsH* + H₂(g), at two bonded surface atoms (In–AsH₂ and P–H)"}], "method": {"slab": "The slab has 5 atomic layers, and was built at the bulk's r²SCAN+rVV10 lattice constants. Its lowest layer is held, as is the underside's ending of H. The top's reconstruction and cover were chosen, and weren't tested against others. For this record DFT relaxed all but the 24 held atoms of the slab's 76 (In₃₀AsP₃₀H₁₅), in a periodic cell of 12.49 by 11.77 Å at 90° (1.47 nm²) that is 27.5 Å high.", "dft": "Plane-wave PAW DFT in our DFT code, with a cutoff of 510 eV (around which the plane waves fade out), a 2×2 mesh of k-points shifted from Γ by 0.5 and 0.5 of a step, Gaussian smearing of 0.02 eV and a dipole correction. Each gas is one molecule in a box, at the same cutoff. Structures were converged on r²SCAN+rVV10's own forces, to 0.03 eV/Å unless a doubt says otherwise, by our optimiser, in which a learned potential only chooses the next point. Each energy is then a single point with a search for lower electronic states, magnetic ones included. The values in HSE06-D3(BJ), rev-vdW-DF2, RPBE and ωB97M-V are such single points on r²SCAN+rVV10's structures, and not those methods' own minima or saddles. RPBE has no dispersion term, so can put a state that dispersion binds, as it does a large adsorbed molecule, far too high.", "search": "Paths were searched with the potential PET-MAD (PET-MAD-S 1.6, learned from r²SCAN without spin), with D3(BJ) added. From 4 choices of reacting atoms it relaxed 284 poses with the bonds half made, tried to climb from 6 of them to saddles, and drove the bonds from 30 other starts, and found 13 paths, repeats included. The choices were of these sorts: the group's H leaves with the other site's H; the group's H leaves with the other site's H, and its As atom bonds to that site. 3 of the lowest paths were then tried in DFT. The record gives one that runs downhill from the gas if there is one, and otherwise the lowest, preferring those without side reactions. Each saddle has a negative curvature in DFT, and was followed down on both sides. A lower path, or another reaction altogether, may exist.", "zero_point_terms": "They are harmonic, from the vibrations of 8 atoms at and around the reacting bonds, with all the others held. Each is for r²SCAN+rVV10's own states, and needn't suit a method whose value is between others. "}, "known_errors": ["This sort of step hasn't been checked against measurements. Where 17 of our saddles' energies from the gas were set against experiments, mostly for small molecules on silicon and metals, r²SCAN+rVV10 was off by 0.38 eV on average (70% of their mean size), and too low in 16. On the same structures the error was 0.30 eV (55%) in rev-vdW-DF2, 0.28 eV (51%) in RPBE.", "In 94 random steps of this kind, a second search with two to four times the tries found a path more than 0.1 eV lower, or one with no barrier, in 6, where barriers averaged 1.0 eV. Six slower ones hadn't ended, and neither search can find a mechanism that wasn't among its routes.", "On our structures, mostly of non-metals, VASP's single points repeated 133 of r²SCAN+rVV10's barriers to 0.008 eV on average (1% of their mean size), and 159 reaction energies to 0.012 eV (1%). A finer k-mesh moved such values by under 0.01 eV on average (under 1%), and by 0.17 eV at most.", "Energies are electronic ones, extrapolated to no smearing, with no zero-point, thermal or entropy terms and no spin–orbit coupling. They hold for this slab and coverage, and the slab's size wasn't varied for this case."], "doubts": ["Some of these results are doubtful; see the notes after them."], "reacting_bonds": {"site_and_mechanism": "the group's H leaves with the other site's H", "bonds_to_form": ["H75–H73"], "bonds_to_break": ["As74–H75", "P4–H73"]}, "outcome": "One saddle was found on the path.", "values": [{"quantity": "barrier", "definition": "The energy of the saddle less that of the surface before the step. The path itself starts 0.14 eV above the latter, and no barrier between those two was calculated.", "eV": {"r²SCAN+rVV10": 1.77, "HSE06-D3(BJ)": 1.89, "rev-vdW-DF2": 1.63, "RPBE": 1.8, "ωB97M-V": 2.41}, "agreement": "The slab's 4 methods with dispersion span 0.78 eV, or 44% of r²SCAN+rVV10's value.", "zero_point_term_to_add_eV": {"r²SCAN+rVV10": -0.1}}, {"quantity": "reverse barrier", "definition": "The energy of the saddle less that of the path's end.", "eV": {"r²SCAN+rVV10": 1.03, "HSE06-D3(BJ)": 1.08, "rev-vdW-DF2": 1.06, "RPBE": 1.17, "ωB97M-V": 1.39}, "agreement": "The slab's 4 methods with dispersion span 0.36 eV, or 35% of r²SCAN+rVV10's value.", "zero_point_term_to_add_eV": {"r²SCAN+rVV10": -0.02}}, {"quantity": "reaction energy", "definition": "The energy of the products apart less that of the surface before the step. It's negative where the step releases energy. The surface after was relaxed from this path's end, and may not be in its lowest form.", "eV": {"r²SCAN+rVV10": 0.79, "HSE06-D3(BJ)": 0.88, "rev-vdW-DF2": 0.62, "RPBE": 0.61, "ωB97M-V": 1.08}, "agreement": "The slab's 4 methods with dispersion agree on the sign, and span 0.46 eV, or 58% of r²SCAN+rVV10's value. RPBE, without dispersion, has the same sign as r²SCAN+rVV10.", "zero_point_term_to_add_eV": {"r²SCAN+rVV10": -0.14}}, {"quantity": "reaction energy before anything leaves", "definition": "The energy of the path's end less that of the surface before the step.", "eV": {"r²SCAN+rVV10": 0.74, "HSE06-D3(BJ)": 0.81, "rev-vdW-DF2": 0.57, "RPBE": 0.63, "ωB97M-V": 1.02}, "agreement": "The slab's 4 methods with dispersion agree on the sign, and span 0.45 eV, or 61% of r²SCAN+rVV10's value. RPBE, without dispersion, has the same sign as r²SCAN+rVV10.", "zero_point_term_to_add_eV": {"r²SCAN+rVV10": -0.08}}, {"quantity": "desorption energy of what leaves", "definition": "The energy of the products apart less that of the path's end. It includes the surface's relaxation afterwards, and no barrier to it was searched for.", "eV": {"r²SCAN+rVV10": 0.04, "HSE06-D3(BJ)": 0.06, "rev-vdW-DF2": 0.04, "RPBE": -0.02, "ωB97M-V": 0.06}, "agreement": "The slab's 4 methods with dispersion agree on the sign, and span 0.02 eV.", "zero_point_term_to_add_eV": {"r²SCAN+rVV10": -0.06}}], "rate_constants": {"about": "log₁₀ of rates in s⁻¹ over one saddle at one site, by harmonic transition-state theory. Each takes its method's energies, and r²SCAN+rVV10's quantum vibrations of the atoms that the zero-point terms cover, with those under 50 cm⁻¹ raised to that. The spread is that of the methods with dispersion. It isn't the whole error, since tunnelling, other paths, anharmonic motion and the other atoms' entropy are left out. None is given where a barrier is too low for the theory, or from a molecule that the method binds by under 3kT. They haven't been checked against measurements, and aren't rates of growth or etching.", "tables": [{"of": "From the surface before the step over the saddle.", "rates": [{"celsius": 400, "log10_per_second": {"r²SCAN+rVV10": -0.7, "HSE06-D3(BJ)": -1.6, "rev-vdW-DF2": 0.3, "RPBE": -1.0, "ωB97M-V": -5.5}, "spread_in_decades": 5.8}, {"celsius": 550, "log10_per_second": {"r²SCAN+rVV10": 1.6, "HSE06-D3(BJ)": 0.8, "rev-vdW-DF2": 2.4, "RPBE": 1.4, "ωB97M-V": -2.4}, "spread_in_decades": 4.8}, {"celsius": 700, "log10_per_second": {"r²SCAN+rVV10": 3.2, "HSE06-D3(BJ)": 2.5, "rev-vdW-DF2": 3.9, "RPBE": 3.0, "ωB97M-V": -0.2}, "spread_in_decades": 4.1}]}]}, "notes": ["A separate search over sites and conformers found no product of this equation alone that lies more than 0.05 eV below this path's."], "states": {"about": "All of these are r²SCAN+rVV10's, unless a key names another method. An atom's number is its place in the cell, and a bonded neighbour is any atom within about 1.3 times the sum of the covalent radii, which at a saddle can be a mere contact. Energies count from the surface before the step, with any arriving gas far away. An imaginary wavenumber is from DFT's curvature along a direction that the optimiser's model gave, so its size is a lower limit. Stiff vibrations are the harmonic ones above 1300 cm⁻¹, of the atoms around the reacting bonds alone. A slab's gap and edges are those of the whole thin slab at its k-points, surface states and underside included, so they aren't the material's own. Those points omit Γ, so they can overstate even the slab's gap, and serve only to compare states. Where a molecule has no bound empty level, its LUMO is a state of its box. The dipole is the whole cell's, and is positive where its positive end is on top.", "in_order": [{"state": "the surface before the step", "is": "a minimum", "energy_eV": 0.0, "lengths_Å": {"H75–H73": 3.65, "As74–H75": 1.52, "P4–H73": 1.42}, "stiff_vibrations_per_cm": [2139, 2154, 2390], "bonded_neighbours_Å": {"P4": "H73 1.42, In7 2.54, In16 2.57, In8 2.66", "H73": "P4 1.42", "As74": "H75 1.52, H76 1.53, In8 2.63", "H75": "As74 1.52"}, "bader_charges_e": {"P4": -0.15, "H73": -0.49, "As74": 0.28, "H75": -0.26}, "gap_eV": {"r²SCAN+rVV10": 1.98, "HSE06-D3(BJ)": 2.41}, "band_edges_from_the_vacuum_eV": {"r²SCAN+rVV10": {"highest_filled": -5.6, "lowest_empty": -3.61}, "HSE06-D3(BJ)": {"highest_filled": -5.82, "lowest_empty": -3.42}}, "dipole_e_Å": -0.03}, {"state": "the path's start", "is": "a minimum", "energy_eV": 0.14, "lengths_Å": {"H75–H73": 2.88, "As74–H75": 1.52, "P4–H73": 1.42}, "other_bonds_since_the_reactants": "In7–As74 formed"}, {"state": "the saddle", "is": "a saddle", "energy_eV": 1.77, "lengths_Å": {"H75–H73": 0.96, "As74–H75": 1.81, "P4–H73": 1.74}, "angles_deg": {"As74–H75–H73": 123, "P4–H73–H75": 143}, "imaginary_wavenumber_per_cm": 719, "stiff_vibrations_per_cm": [1543, 2145], "bonded_neighbours_Å": {"P4": "H73 1.74, In16 2.53, In7 2.54, In8 2.55", "H73": "H75 0.96, P4 1.74", "As74": "H76 1.52, H75 1.81, P10 2.81, In8 2.90, In7 3.00", "H75": "H73 0.96, As74 1.81"}, "bader_charges_e": {"P4": -0.8, "H73": 0.08, "As74": 0.12, "H75": -0.2}, "gap_eV": {"r²SCAN+rVV10": 1.88, "HSE06-D3(BJ)": 2.31}, "dipole_e_Å": 0.07, "other_bonds_since_the_reactants": "In7–As74 and P10–As74 formed"}, {"state": "the path's end", "is": "a minimum", "energy_eV": 0.74, "lengths_Å": {"H75–H73": 0.74, "As74–H75": 3.32, "P4–H73": 3.16}, "stiff_vibrations_per_cm": [2152, 4377], "bonded_neighbours_Å": {"P4": "In16 2.51, In7 2.52, In8 2.53", "H73": "H75 0.74", "As74": "H76 1.52, P10 2.36, In8 3.01, In7 3.14", "H75": "H73 0.74"}, "bader_charges_e": {"P4": -0.84, "H73": 0.01, "As74": 0.02, "H75": -0.01}, "gap_eV": {"r²SCAN+rVV10": 1.84, "HSE06-D3(BJ)": 2.25}, "dipole_e_Å": 0.05, "other_bonds_since_the_reactants": "In7–As74 and P10–As74 formed"}, {"state": "the surface after the step", "is": "a minimum", "stiff_vibrations_per_cm": [2139], "bonded_neighbours_Å": {"P4": "In16 2.51, In7 2.52, In8 2.53", "As74": "H76 1.52, P10 2.36, In8 3.00, In7 3.13"}, "bader_charges_e": {"P4": -0.83, "As74": 0.01}, "gap_eV": {"r²SCAN+rVV10": 1.82, "HSE06-D3(BJ)": 2.23}, "band_edges_from_the_vacuum_eV": {"r²SCAN+rVV10": {"highest_filled": -5.44, "lowest_empty": -3.62}, "HSE06-D3(BJ)": {"highest_filled": -5.64, "lowest_empty": -3.41}}, "dipole_e_Å": 0.04, "other_bonds_since_the_reactants": "In7–As74 and P10–As74 formed"}, {"state": "the leaving gas", "is": "a molecule of H₂", "lengths_Å": {"H75–H73": 0.74}, "stiff_vibrations_per_cm": [4431], "bonded_neighbours_Å": {"H73": "H75 0.74", "H75": "H73 0.74"}, "bader_charges_e": {"H73": 0.0, "H75": 0.0}, "homo_lumo_gap_eV": {"r²SCAN+rVV10": 10.91, "HSE06-D3(BJ)": 11.49}}]}, "structures": {"about": "Positions in Å of the reacting groups and the atoms that hold them, with the vacuum along +z. The slab is periodic in its plane, so two bonded atoms may be printed a cell apart. The minima and saddles are r²SCAN+rVV10's.", "the path's start": "P4 2.08 4.16 15.39; In7 0.03 5.70 15.67; In8 4.14 5.70 15.68; P10 2.08 10.05 15.94; In16 2.08 2.64 13.41; H73 2.08 3.32 16.53; As74 2.08 6.73 17.32; H75 2.09 5.58 18.31; H76 2.09 7.83 18.35", "the saddle": "P4 2.09 4.18 15.75; In7 0.06 5.70 15.50; In8 4.08 5.76 15.54; P10 2.09 9.89 15.88; In16 2.08 2.74 13.68; H73 2.09 4.86 17.35; As74 2.11 7.31 17.00; H75 2.09 5.70 17.83; H76 2.21 7.99 18.35", "the path's end": "P4 2.08 4.15 15.99; In7 0.12 5.66 15.54; In8 4.00 5.76 15.58; P10 2.10 9.91 15.73; In16 2.08 2.90 13.81; H73 2.18 5.22 18.96; As74 2.10 7.78 16.75; H75 2.18 5.81 19.42; H76 2.22 8.25 18.18"}, "notes_on_the_results": {"doubts": ["As relaxed, the path's start differs from the surface as it was built and described: it has gained 1 In–As bond."]}, "run_times": ["relaxations with the learned potential PET-MAD and D3(BJ) (76 atoms): 28 s on 8 vCPUs (AMD EPYC).", "search for the step's paths with the learned potential PET-MAD and D3(BJ) (76 atoms): 2,615 s on 16 vCPUs (AMD EPYC).", "r²SCAN+rVV10 relaxation in our DFT code, with the learned potential PET-MAD choosing the steps, 5 runs (74 to 76 atoms): 56 to 317 s each on 16 vCPUs (AMD EPYC, AMD EPYC 9755, Intel Xeon).", "r²SCAN+rVV10 single point in our DFT code, with a search for lower electronic states, 10 runs (74 to 76 atoms): 119 to 531 s each on 16 vCPUs (AMD EPYC, AMD EPYC 9755, Intel Xeon, Intel Xeon 6975P-C).", "r²SCAN+rVV10 search for saddles and their ends in our DFT code, with the learned potential PET-MAD choosing the steps (76 atoms): 4,013 s on 16 vCPUs (AMD EPYC 9755).", "search for the lowest product with the learned potential PET-MAD and D3(BJ) (76 atoms): 90 s on 16 vCPUs (AMD EPYC).", "r²SCAN+rVV10 relaxation of a molecule in our DFT code, with the learned potential PET-MAD choosing the steps (2 atoms): 20 s on 8 vCPUs (AMD EPYC 9755).", "r²SCAN+rVV10 single point of a molecule in our DFT code, with a search for lower electronic states (2 atoms): 29 s on 8 vCPUs (AMD EPYC 9755).", "rev-vdW-DF2 single point of a molecule in our DFT code, with a search for lower electronic states (2 atoms): 10 s on 8 vCPUs (AMD EPYC).", "RPBE single point of a molecule in our DFT code, with a search for lower electronic states (2 atoms): 6 s on 8 vCPUs (AMD EPYC).", "HSE06-D3(BJ) single point of a molecule in our DFT code, with a search for lower electronic states (2 atoms): 11 s on 8 vCPUs (AMD EPYC).", "ωB97M-V single point of a molecule in our DFT code, with a search for lower electronic states (2 atoms): 28 s on 8 vCPUs (AMD EPYC).", "rev-vdW-DF2 single point in our DFT code, with a search for lower electronic states (76 atoms): 114 s on 16 vCPUs (Intel Xeon).", "RPBE single point in our DFT code, with a search for lower electronic states (76 atoms): 208 s on 16 vCPUs (Intel Xeon).", "HSE06-D3(BJ) single point in our DFT code, with a search for lower electronic states (76 atoms): 23 s on one H100.", "ωB97M-V single point in our DFT code, with a search for lower electronic states (76 atoms): 72 s on one H100.", "rev-vdW-DF2 single points on 3 structures in our DFT code, with a search for lower electronic states (76 atoms): 232 s on 16 vCPUs (AMD EPYC).", "RPBE single points on 3 structures in our DFT code, with a search for lower electronic states (76 atoms): 161 s on 16 vCPUs (AMD EPYC).", "HSE06-D3(BJ) single points on 3 structures in our DFT code, with a search for lower electronic states (76 atoms): 63 s on one H100.", "ωB97M-V single points on 3 structures in our DFT code, with a search for lower electronic states (76 atoms): 187 s on one H100.", "r²SCAN+rVV10 force constants by finite differences in our DFT code, 4 runs (74 to 76 atoms): 417 to 1,470 s each on 16 vCPUs (AMD EPYC, Intel Xeon, Intel Xeon 6975P-C).", "r²SCAN+rVV10 force constants by finite differences in our DFT code (2 atoms): 23 s on 8 vCPUs (AMD EPYC)."]}